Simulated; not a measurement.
{"formula": "ReTeS", "space_group": "F-43m", "property": "infrared spectrum", "method": {"name": "r²SCAN, from the harmonic vibrations at Γ and the Born charges", "program": "dft", "known_error": "In our tests of r²SCAN on 200 measured infrared and Raman lines of 41 crystals, half of the frequencies were within 1.6% and nine in ten within 7%, soft ones worst, but no intensity was compared with a measurement."}, "notes": ["By symmetry, the optical modes are 3A1 + 3E, seen in Raman spectra alone; 5T2, seen in both Raman and infrared spectra; and 3T1, seen in neither.", "Only a few kinds of bond are examined in naming a mode's motion, so it may also stretch others.", "The lines are at their harmonic, transverse frequencies. Stability away from Γ wasn't calculated. Intensities are areas, averaged over directions and for a mole of the formula as it's written. A relative one has the largest as 100, and is null where symmetry forbids the line. Only the main shares of the kinetic energy are given.", "The remaining notes are on the crystal's structure and ground state.", "With spin–orbit coupling a gap in r²SCAN is usually too narrow, so it needn't be nearer the real one than the gap without."], "caution": "Some of these results are doubtful; see the notes after them.", "values": {"infrared_active_lines": 5, "strongest_line_cm-1": null}, "structure": {"cell": {"a": 10.136}, "sites": [["Re", "16e", 0.0973, 0.0973, 0.0973], ["Te", "16e", 0.3723, 0.3723, 0.3723], ["S", "16e", 0.8716, 0.8716, 0.8716]], "relaxed_in": "r²SCAN", "starting_structure": "a measured one from the Crystallography Open Database"}, "ground_state": {"method": "r²SCAN", "program": "dft", "energy_above_hull_meV_per_atom": 0, "magnetic_order": "none"}, "notes_on_the_results": {"notes": ["In r²SCAN the gap is only 0.24 eV, under the 0.3 eV that we ask of an infrared spectrum. So the spectrum's numbers are only as calculated, and none but the number of lines counts as a value.", "The Born charges, as means over directions and each element's atoms, are −1.68 for Re, 0.76 for Te and 0.92 for S. A line's dipole needn't follow from the mean Born charges, since their principal values run from −2.13 to −0.77 for Re and from 0.24 to 1.79 for Te. A flat surface's strongest phonon polariton, at which the permittivity is −1, lies at 319 cm⁻¹.", "Spin–orbit coupling more than halves the gap in r²SCAN, so these values, which leave it out, may be far off.", "The remaining notes are on the crystal's structure and ground state.", "In r²SCAN, a gap as narrow as this crystal's is often half the real one, or less."]}, "run_times": {"this_property": ["r²SCAN DFPT Γ-point phonons, permittivity and Born charges with their ground state (12 atoms, 6×6×6 k-mesh, further k-points of its own for the field's response): 97 s on 16 vCPUs (Intel Xeon)."]}}